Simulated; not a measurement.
{"material": "amorphous SiO₂/largely crystalline HfO₂ with an oxide layer of 75% Ta and 25% Sr", "family": "dipole layers between amorphous silica and largely crystalline hafnia", "design": {"dopant": "Ta", "codopant": "Sr", "share": 25}, "added_cations_1e14_per_cm2": {"Sr": 1.81, "Ta": 5.44}, "method": "Learned potentials made this structure. NEP89 quenched the two films, and PET-MAD relaxed them, and then, with every mass set to 25 u, melted the middle of the stack at 5000 K, held it at 3200 K for 4.5 ps, cooled it to 1400 K in 9 ps and then to 100 K, and relaxed it. r²SCAN at 500 eV (PAW, Γ point, dipole correction) then relaxed it for up to 12 steps, towards 0.12 eV/Å. Atoms tagged 0 stayed where the potentials put them, and those tagged 2 moved as one body. The undoped stacks' and crystalline oxides' values were calculated beforehand in the DFT code, with the same PAW files. A threshold shift is the vacuum step of a blank, which is the same stack with a layer of HfO₂, less this stack's.", "check_against_measurements": "This method missed its check: for six elements, differences between mean shifts were 0.32 V off, where 0.25 was allowed and predicting no change gives 0.44. That supports a large change's direction, and not its size. The other quantities are unchecked. Measured with Sr alone, in other stacks: the most negative of five caps of unknown dose (Kirsch et al., Applied Physics Letters, 2008), whose shifts were 0.25 to 0.6 V in size (Sivasubramani et al., VLSI Symposium 2007).", "limits": "There is no silicon channel, gate metal or fixed charge, and the layer was put at the interface by hand. The potentials have no explicit long-range electrostatics. PET-MAD's energies favour large dipoles more than r²SCAN's do, so it probably exaggerates differences between layers. The slab's free faces can set its gap. The melt's height is fixed by an assumed volume for each oxide, which the added thickness mostly repeats.", "note": "This is one small glass. Its step scatters from glass to glass by 0.6 to 1.2 V, depending on the layer, so only the mean of many is a prediction. A state's shares are as the DFT code divides it among the atoms, and another division would give other shares.", "zero_of_the_shifts": "The blank only adds HfO₂ to HfO₂, which should shift nothing, yet its vacuum step lies 0.26 ± 0.05 V from that of the stack with no layer, for an unknown cause. So the zero of these shifts is unsure by about that much, and those from the blank were mostly more negative than the measured ones.", "threshold_shift_of_all_cells_V": {"mean": -0.465, "standard_error": 0.065, "cells": 127, "mean_from_the_stack_with_no_layer": -0.205}, "r2SCAN": {"vacuum_step_hafnia_less_silica_eV": -1.977, "slab_gap_eV": 4.341, "highest_filled_state_shares": {"Si": 0.02, "O": 0.96, "Hf": 0.01, "Sr": 0.0, "Ta": 0.01}, "lowest_empty_state_shares": {"Si": 0.01, "O": 0.35, "Hf": 0.1, "Sr": 0.0, "Ta": 0.54}, "threshold_shift_V": 0.283, "largest_force_left_eV_per_angstrom": 0.113, "dopants": {"Sr": {"effective_coordination_number": 4.82, "oxygen_bond_angstrom": 2.477, "share_of_its_oxygens_on_Si": 0.33, "share_of_its_oxygens_on_Hf": 0.44}, "Ta": {"effective_coordination_number": 5.1, "oxygen_bond_angstrom": 1.945, "share_of_its_oxygens_on_Si": 0.25, "share_of_its_oxygens_on_Hf": 0.61}}, "Si_O_Si_bridges": 43, "oxygens_on_one_Si": 10, "O_O_bonds": 0}, "structure_from_the_learned_potentials": {"cell_angstrom": [10.5, 10.5, 30.0], "elements": "Si O O O O O Si O O O O O Si Si O Si O O O Si O O O Si O Si Si Si O O Si Si O Si Si Si O O O Si Si O Si O O Si O O O O O Si O Si O O O O Si O Si O Si O O O O O O O O O O O O O O O Hf Hf O O O O O Hf Hf Hf Hf O O O O O O O Hf O Hf Hf O Hf O Hf Hf O O O O O Hf O O O O O O Hf O O O Hf O O Hf Hf O Hf O O Hf O Hf Hf O Hf O O O O O O Hf Hf O Sr Ta Ta O O Ta O Ta O O O O O O O O O O O Ta Ta O Sr O", "tags": "1101111100111111100001001000011101100010000010000010101010100010111001111112221212212121112122112122222122211121121221121211111222122122111222111111111111111111111111111", "positions_angstrom": [[10.288, 0.787, 11.833], [1.526, 5.366, 12.894], [5.498, 1.942, 8.008], [5.548, 6.2, 11.288], [9.391, 3.596, 14.829], [3.736, 7.817, 10.342], [2.6, 6.892, 9.619], [9.8, 6.142, 13.785], [8.62, 5.064, 6.909], [3.021, 6.167, 8.215], [3.59, 1.691, 12.828], [7.784, 4.884, 12.033], [5.293, 7.755, 10.882], [10.272, 2.334, 14.438], [6.289, 9.189, 14.753], [9.56, 8.384, 12.273], [6.856, 6.607, 13.87], [2.45, 4.68, 6.006], [6.457, 4.384, 8.237], [3.416, 8.642, 6.47], [3.221, 0.674, 7.648], [8.287, 5.696, 9.461], [1.993, 8.897, 7.265], [6.089, 3.212, 7.186], [9.066, 7.186, 11.32], [8.752, 9.887, 7.531], [2.376, 6.126, 6.7], [6.188, 8.374, 8.02], [5.011, 3.895, 6.183], [3.875, 1.728, 10.15], [1.362, 4.727, 11.436], [3.655, 2.634, 11.498], [9.232, 0.253, 6.231], [8.839, 5.593, 10.989], [0.833, 6.617, 13.658], [0.744, 7.982, 7.792], [3.233, 3.182, 8.001], [9.786, 8.64, 7.703], [1.192, 7.682, 9.333], [7.53, 5.58, 8.024], [8.826, 3.444, 6.81], [0.48, 1.343, 7.848], [0.002, 1.269, 6.289], [3.533, 9.895, 5.439], [2.29, 5.647, 10.532], [3.462, 3.5, 6.402], [7.404, 2.807, 6.338], [4.726, 8.61, 7.403], [8.807, 0.345, 8.85], [3.287, 2.171, 5.495], [8.362, 8.697, 13.373], [3.953, 1.818, 8.55], [10.491, 9.262, 16.235], [2.821, 0.724, 6.042], [9.564, 1.485, 13.162], [9.991, 2.781, 5.882], [6.668, 4.027, 14.534], [9.069, 2.975, 8.352], [6.757, 8.238, 13.565], [6.768, 6.92, 7.602], [9.789, 1.638, 8.909], [0.836, 6.633, 6.862], [2.177, 1.272, 13.477], [7.237, 9.408, 7.357], [5.812, 8.516, 12.232], [10.205, 1.709, 10.483], [10.354, 1.288, 15.691], [3.229, 7.18, 5.788], [1.272, 0.677, 5.528], [10.287, 4.774, 11.004], [1.319, 2.58, 13.982], [6.142, 8.395, 9.644], [8.838, 5.36, 20.845], [6.143, 3.72, 18.573], [0.922, 1.775, 20.663], [9.977, 5.351, 24.512], [1.92, 5.356, 24.551], [7.488, 3.608, 22.743], [10.125, 3.6, 20.399], [0.772, 0.101, 24.132], [8.812, 7.058, 18.939], [10.014, 3.6, 22.554], [1.921, 8.85, 24.551], [6.264, 7.161, 18.852], [4.722, 5.362, 24.493], [10.158, 0.136, 20.41], [3.352, 8.855, 23.016], [7.504, 1.819, 18.963], [2.361, 5.178, 19.014], [3.591, 8.859, 20.868], [4.723, 1.862, 24.494], [0.836, 5.485, 20.353], [10.014, 7.102, 22.555], [4.763, 7.107, 22.534], [0.689, 7.61, 18.514], [2.172, 3.312, 11.363], [8.605, 5.358, 23.039], [3.618, 5.288, 20.826], [8.605, 1.858, 23.038], [0.772, 7.103, 24.133], [7.49, 7.11, 22.743], [6.013, 0.11, 24.126], [4.722, 8.86, 24.49], [2.284, 8.908, 19.178], [0.774, 3.602, 24.133], [2.234, 0.102, 22.733], [4.762, 3.606, 22.538], [3.469, 0.176, 19.102], [6.197, 10.429, 18.729], [4.352, 5.376, 13.806], [6.015, 3.609, 24.126], [8.679, 3.576, 18.956], [6.071, 8.848, 20.74], [7.162, 5.36, 24.556], [2.308, 5.324, 17.074], [2.237, 3.606, 22.736], [9.977, 8.858, 24.51], [7.469, 8.87, 19.25], [4.46, 4.044, 16.163], [1.924, 1.852, 24.551], [3.589, 1.888, 20.882], [6.015, 7.11, 24.123], [6.127, 5.31, 20.587], [1.056, 3.454, 18.926], [4.891, 7.094, 20.405], [8.402, 5.326, 14.846], [0.863, 8.893, 20.67], [3.354, 1.855, 23.019], [7.165, 1.862, 24.561], [7.486, 0.112, 22.744], [4.952, 3.599, 20.405], [7.162, 8.861, 24.557], [3.353, 5.357, 23.018], [4.965, 0.088, 20.442], [2.234, 7.105, 22.732], [8.604, 8.861, 23.037], [8.823, 8.862, 20.852], [8.874, 1.868, 20.857], [2.562, 9.299, 17.099], [4.761, 0.108, 22.538], [9.982, 1.852, 24.507], [10.013, 0.098, 22.552], [10.218, 7.151, 20.453], [7.483, 5.358, 19.098], [7.381, 5.127, 16.822], [5.001, 9.155, 16.715], [3.397, 5.736, 15.565], [5.839, 4.993, 12.731], [2.338, 0.296, 14.772], [9.678, 9.824, 11.519], [9.738, 7.836, 17.216], [3.515, 3.451, 18.97], [1.446, 0.18, 16.465], [4.49, 6.955, 16.195], [8.031, 8.712, 17.194], [1.892, 6.8, 14.861], [1.328, 0.569, 12.287], [4.95, 3.584, 11.777], [7.011, 1.952, 16.85], [2.287, 1.672, 17.258], [0.946, 0.162, 18.712], [6.135, 1.868, 20.453], [0.549, 8.05, 12.886], [3.341, 7.114, 19.037], [2.263, 1.869, 19.218], [6.231, 3.67, 16.431], [9.543, 6.339, 16.253], [8.272, 10.484, 15.432], [8.725, 0.167, 18.949]]}, "structure_after_r2SCAN": {"cell_angstrom": [10.5, 10.5, 30.0], "elements": "Si O O O O O Si O O O O O Si Si O Si O O O Si O O O Si O Si Si Si O O Si Si O Si Si Si O O O Si Si O Si O O Si O O O O O Si O Si O O O O Si O Si O Si O O O O O O O O O O O O O O O Hf Hf O O O O O Hf Hf Hf Hf O O O O O O O Hf O Hf Hf O Hf O Hf Hf O O O O O Hf O O O O O O Hf O O O Hf O O Hf Hf O Hf O O Hf O Hf Hf O Hf O O O O O O Hf Hf O Sr Ta Ta O O Ta O Ta O O O O O O O O O O O Ta Ta O Sr O", "tags": "1101111100111111100001001000011101100010000010000010101010100010111001111112221212212121112122112122222122211121121221121211111222122122111222111111111111111111111111111", "positions_angstrom": [[10.188, 0.765, 11.754], [1.401, 5.361, 12.911], [5.498, 1.942, 8.008], [5.515, 6.204, 11.127], [9.212, 3.59, 14.654], [3.674, 7.843, 10.288], [2.557, 6.878, 9.609], [9.643, 6.187, 13.67], [8.62, 5.064, 6.909], [3.021, 6.167, 8.215], [3.466, 1.679, 12.811], [7.727, 4.906, 12.072], [5.223, 7.767, 10.794], [10.094, 2.327, 14.289], [6.069, 9.238, 14.596], [9.399, 8.415, 12.177], [6.68, 6.641, 13.766], [2.45, 4.68, 6.006], [6.457, 4.384, 8.237], [3.416, 8.642, 6.47], [3.221, 0.674, 7.648], [8.263, 5.651, 9.458], [1.993, 8.897, 7.265], [6.089, 3.212, 7.186], [8.899, 7.213, 11.245], [8.752, 9.887, 7.531], [2.376, 6.126, 6.7], [6.188, 8.374, 8.02], [5.011, 3.895, 6.183], [3.812, 1.688, 10.143], [1.293, 4.733, 11.434], [3.552, 2.605, 11.466], [9.232, 0.253, 6.231], [8.764, 5.601, 10.991], [0.668, 6.673, 13.556], [0.744, 7.982, 7.792], [3.233, 3.182, 8.001], [9.786, 8.64, 7.703], [1.153, 7.664, 9.333], [7.53, 5.58, 8.024], [8.826, 3.444, 6.81], [0.48, 1.343, 7.848], [0.002, 1.269, 6.289], [3.533, 9.895, 5.439], [2.248, 5.667, 10.569], [3.462, 3.5, 6.402], [7.404, 2.807, 6.338], [4.726, 8.61, 7.403], [8.807, 0.345, 8.85], [3.287, 2.171, 5.495], [8.2, 8.728, 13.281], [3.953, 1.818, 8.55], [10.126, 9.226, 16.006], [2.821, 0.724, 6.042], [9.411, 1.488, 13.02], [9.991, 2.781, 5.882], [6.435, 4.016, 14.316], [9.069, 2.975, 8.352], [6.599, 8.261, 13.461], [6.768, 6.92, 7.602], [9.789, 1.638, 8.909], [0.836, 6.633, 6.862], [2.039, 1.24, 13.421], [7.237, 9.408, 7.357], [5.657, 8.533, 12.149], [10.201, 1.745, 10.462], [10.092, 1.268, 15.527], [3.229, 7.18, 5.788], [1.272, 0.677, 5.528], [10.222, 4.81, 11.008], [1.164, 2.546, 13.904], [6.123, 8.434, 9.628], [8.365, 5.335, 20.575], [5.73, 3.691, 18.309], [0.44, 1.752, 20.389], [9.483, 5.328, 24.233], [1.426, 5.334, 24.272], [6.994, 3.586, 22.464], [9.683, 3.587, 20.119], [0.278, 0.078, 23.853], [8.386, 7.029, 18.679], [9.52, 3.577, 22.276], [1.427, 8.827, 24.272], [5.846, 7.123, 18.611], [4.228, 5.34, 24.214], [9.699, 0.108, 20.135], [2.858, 8.832, 22.738], [7.065, 1.8, 18.732], [1.917, 5.157, 18.743], [3.139, 8.828, 20.616], [4.229, 1.839, 24.216], [0.366, 5.457, 20.088], [9.52, 7.08, 22.276], [4.269, 7.084, 22.256], [0.268, 7.572, 18.298], [2.086, 3.313, 11.336], [8.111, 5.335, 22.76], [3.147, 5.256, 20.555], [8.11, 1.835, 22.76], [0.278, 7.08, 23.855], [6.996, 7.087, 22.465], [5.519, 0.088, 23.848], [4.228, 8.837, 24.212], [1.853, 8.868, 18.956], [0.28, 3.579, 23.855], [1.74, 0.08, 22.454], [4.268, 3.583, 22.26], [3.014, 0.15, 18.886], [5.748, 10.415, 18.456], [4.183, 5.48, 13.602], [5.52, 3.586, 23.847], [8.259, 3.547, 18.689], [5.612, 8.828, 20.463], [6.668, 5.337, 24.277], [2.0, 5.283, 16.803], [1.742, 3.583, 22.458], [9.483, 8.836, 24.232], [7.011, 8.843, 18.962], [4.149, 4.01, 15.854], [1.43, 1.829, 24.272], [3.109, 1.887, 20.614], [5.52, 7.087, 23.845], [5.664, 5.279, 20.321], [0.622, 3.442, 18.658], [4.451, 7.06, 20.139], [8.198, 5.293, 14.615], [0.397, 8.884, 20.431], [2.859, 1.832, 22.74], [6.67, 1.839, 24.282], [6.992, 0.089, 22.466], [4.499, 3.585, 20.136], [6.668, 8.838, 24.278], [2.858, 5.334, 22.74], [4.521, 0.063, 20.177], [1.74, 7.082, 22.453], [8.11, 8.838, 22.759], [8.348, 8.842, 20.569], [8.386, 1.838, 20.578], [2.165, 9.207, 16.922], [4.267, 0.085, 22.259], [9.488, 1.829, 24.229], [9.518, 0.076, 22.273], [9.764, 7.128, 20.198], [7.051, 5.342, 18.837], [7.056, 5.112, 16.603], [4.534, 9.246, 16.347], [3.145, 5.759, 15.356], [5.681, 5.019, 12.608], [2.174, 0.24, 14.698], [9.531, 9.839, 11.409], [9.347, 7.803, 16.982], [3.085, 3.442, 18.696], [1.087, 0.122, 16.301], [4.242, 6.928, 16.063], [7.648, 8.67, 16.943], [1.717, 6.959, 14.741], [1.21, 0.514, 12.239], [4.839, 3.569, 11.701], [6.665, 1.931, 16.598], [1.936, 1.642, 17.045], [0.514, 0.134, 18.44], [5.661, 1.847, 20.193], [0.4, 8.076, 12.744], [2.907, 7.081, 18.797], [1.828, 1.865, 18.972], [5.912, 3.66, 16.198], [9.256, 6.263, 16.082], [7.972, 10.54, 15.3], [8.292, 0.15, 18.657]]}, "run_times": ["melt and quench of 2 cells with the learned potential PET-MAD, 64 runs (169 atoms): 2,132 to 3,980 s each on 4 vCPUs (AMD EPYC, Intel Xeon).", "r²SCAN relaxation, 128 runs (169 atoms): 130 to 752 s each on 16 vCPUs (AMD EPYC, Intel Xeon).", "HSE06 single point, 4 runs (169 atoms): 419 to 652 s each on 16 vCPUs (AMD EPYC)."]}